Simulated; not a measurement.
{"formula": "BaCrTe3", "space_group": "Pbcm", "property": "orbital make-up of the electronic states", "method": {"name": "r²SCAN+rVV10, with Löwdin's projections of the states", "program": "our DFT code", "known_error": "In our tests on 61 crystals, our DFT code and VASP agreed within 0.05 eV on a centre and 1 point on a share nine times in ten, but another choice of orbitals often changes a share by 10 to 60% of itself, and typically moves a centre by 0.1 eV, or by 0.3 for an early metal's d and 0.7 for a metal's p."}, "notes": ["Our DFT code projects the states on free atoms' orbitals, made orthogonal by Löwdin's method, and our own script averages over energy, so counts and shares are approximate.", "A shell's centre is the mean energy of the middle 80% of its filled states, over all its element's atoms, and its marks are the means around their 10% and 90% points. Its count includes its share of the bonds, so a formally empty shell has one too.", "Energies are from the Fermi level, and states are counted down to −17 eV. A shell may have gaps between its marks, so its centre is a mean and needn't be a level. Weight in a distant band can pull a mark far out, and the centre too.", "Densities of states are of both spins, and are converged to about 5%, except beside narrow peaks and in dips. Those at the Fermi level are averaged over about 0.1 eV, so beside a steep edge they take in its tail.", "The rest of the states lies in shells that aren't named, such as most elements' outer s, or in no orbital, as between the atoms. Most metals' empty p shells aren't projected on, so their neighbours' counts and shares take in part of that weight.", "The empty d shell of Ba is projected on for the shares, and not for the counts.", "The d shell of Ba is wide enough to take in part of the neighbours' states, so its weight at the Fermi level can be too high.", "These states are calculated without spin–orbit coupling, which would split Ba 5p and Te 5p.", "The remaining notes are on the crystal's structure and ground state.", "r²SCAN+rVV10 can give a metal moments that are too large, or that the real one lacks, and can choose the wrong order."], "caution": "The crystal's structure or ground state is in some doubt; see the notes after the results.", "values": {"filled_shells": {"Ba 5p": {"electrons_per_atom": 6.0, "centre_eV": -13.67, "lower_mark_eV": -13.9, "upper_mark_eV": -12.8}, "Cr 3d": {"electrons_per_atom": 4.9, "centre_eV": -2.37, "lower_mark_eV": -4.3, "upper_mark_eV": -1.1}, "Te 5s": {"electrons_per_atom": 1.8, "centre_eV": -11.17, "lower_mark_eV": -12.5, "upper_mark_eV": -8.9}, "Te 5p": {"electrons_per_atom": 4.7, "centre_eV": -2.78, "lower_mark_eV": -4.8, "upper_mark_eV": -1.0}}, "states_at_the_fermi_level_per_eV_per_atom": 0.19, "mean_states_per_eV_per_atom_in_ranges_from_the_fermi_level": {"−1.5 to 0 eV": 0.51, "−0.3 to 0 eV": 0.19, "0 to 0.3 eV": 0.26, "0 to 1.5 eV": 0.37}, "shares_at_the_fermi_level_percent": {"Te 5p": 69, "Cr 3d": 19, "Ba 5d": 5, "Te 5s": 3, "the rest": 5}, "states_at_the_fermi_level_per_eV_per_atom_of_its_element": {"Ba 5d": 0.048, "Cr 3d": 0.18, "Te 5s": 0.009, "Te 5p": 0.22}}, "structure": {"cell": {"a": 14.206, "b": 6.691, "c": 6.453}, "sites": [["Ba", "4d", 0.1927, 0.0191, 0.25], ["Cr", "4c", 0.5723, 0.25, 0], ["Te", "4c", 0.998, 0.25, 0], ["Te", "4d", 0.2868, 0.5542, 0.25], ["Te", "4d", 0.4352, 0.0877, 0.25]], "relaxed_in": "r²SCAN+rVV10", "starting_structure": "a calculated one from the Alexandria database"}, "ground_state": {"method": "r²SCAN+rVV10", "program": "our DFT code", "energy_above_hull_meV_per_atom": 66, "magnetic_order": "ferromagnetic", "kind_of_order_is_decided_in_this_method": false}, "notes_on_the_results": {"notes": ["Within 1.5 eV of the Fermi level the density of states, per eV and atom and averaged over about 0.1 eV, is highest (0.94) at −1.35 eV. Within 1.5 eV of the Fermi level it is lowest (0.18) at −0.10 eV.", "The remaining notes are on the crystal's structure and ground state.", "The magnetic order is undecided, since the lowest states are too close to rank with confidence."]}, "run_times": {"this_property": ["Our DFT code, r²SCAN+rVV10 single point with density of states, 2 runs (20 atoms, 108 k-points, 500-point k-mesh for the density of states, spin-polarised): 5.9 to 7.0 min each on 16 vCPUs (Intel Xeon).", "Of these, the runs added for the analysis of the shells (methods run: r²SCAN+rVV10) used 1.9 vCPU-hours.", "Of these, the runs added for the analysis of the Fermi level (methods run: r²SCAN+rVV10) used 95 vCPU-minutes.", "A calculation may also rest on runs that weren't added for it."]}}